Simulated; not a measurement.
{"formula": "In5Sb", "space_group": "Cmmm", "property": "electric field gradients and quadrupole couplings", "method": {"name": "r²SCAN", "program": "dft", "known_error": "In our tests on 74 crystals, 83 quadrupole couplings of various elements lay typically 10% from the measured ones, and within 25% four times in five, though small ones can be far off."}, "notes": ["The gradients are for atoms at rest. Vzz is the tensor's principal value of largest size. A coupling is the size of eQVzz/h, for the isotope's tabulated quadrupole moment Q (Stone, IAEA, INDC(NDS)-0833, 2021). A site's number counts its element's sites in the structure's order.", "Spin–orbit coupling is left out, which can move the gradients at and beside In and Sb. In our tests it moved some heavy elements' by next to nothing, and Bi's in Bi₂Se₃ by over half."], "caution": "Some of these results are doubtful; see the notes after them.", "structure": {"cell": {"a": 3.156, "b": 17.069, "c": 6.094}, "sites": [["In", "2a", 0, 0, 0], ["In", "4i", 0, 0.3321, 0], ["In", "4j", 0, 0.3361, 0.5], ["Sb", "2d", 0, 0, 0.5]], "relaxed_in": "r²SCAN", "starting_structure": "a calculated one from the Alexandria database"}, "values": {"sites": {"In1": {"Vzz_1e21_V_per_m2": 4.02, "asymmetry": 0.21, "isotope": "115In", "quadrupole_coupling_size_MHz": 75.0, "highest_NQR_line_MHz": 12.5}, "In2": {"Vzz_1e21_V_per_m2": -2.75, "asymmetry": 0.34, "isotope": "115In", "quadrupole_coupling_size_MHz": 51.3, "highest_NQR_line_MHz": 8.48}, "In3": {"Vzz_1e21_V_per_m2": -6.67, "asymmetry": 0.62, "isotope": "115In", "quadrupole_coupling_size_MHz": 125, "highest_NQR_line_MHz": 20.1}, "Sb": {"Vzz_1e21_V_per_m2": 16.6, "asymmetry": 0.54, "Vzz_axis": "along a (towards a neighbouring Sb)", "isotope": "121Sb", "quadrupole_coupling_size_MHz": 218, "highest_NQR_line_MHz": 62.1}}}, "ground_state": {"method": "r²SCAN", "program": "dft", "energy_above_hull_meV_per_atom": 87, "magnetic_order": "none"}, "notes_on_the_results": {"notes": ["At Sb, a coarser mesh of k-points changes the gradient by 16%.", "By Löwdin's projections, Sb's p orbital along the axis of Vzz holds 0.96 electrons, and the two across it 1.12 each on average. These counts move charge from anions to cations, so they compare only between sites with like neighbours, and to about 0.03 electron. In our tests an imbalance of under 0.2 electron followed the gradient poorly.", "At In1, In2 and In3, a coarser mesh of k-points may change the gradient by up to a quarter, or by 0.04 × 10²¹ V/m² where it is small.", "The remaining notes are on the crystal's structure and ground state.", "The crystal's relaxation began in space group Amm2 with 6 atoms in the primitive cell, and ended within 0.03 Å of the higher symmetry of space group Cmmm."]}, "run_times": {"this_property": ["r²SCAN single point with electric field gradients (6 atoms, 2,520 k-points): 13 s on 16 vCPUs (AMD EPYC).", "r²SCAN single point with electric field gradients (6 atoms, 1,120 k-points): 1.8 min on 4 vCPUs (Intel Xeon).", "r²SCAN single point (6 atoms, 640 k-points): 56 s on 4 vCPUs (Intel Xeon).", "Together these used 14 vCPU-minutes."]}}